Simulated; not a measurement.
{"formula": "CaAu2Sn2", "space_group": "P4/nmm", "property": "relaxed structure and formation energy", "method": {"name": "r²SCAN", "program": "our DFT code", "known_error": "On alloys and other crystals with few anions or none in our tests, it missed measured formation enthalpies by 0.05 eV per atom and volumes by 1.5% on average. Its competing phases and elements may have used any of our builds. Put on one zero, their energies agreed within 0.13 meV per atom in nine of ten, but about one magnetic run in fifty ended in another state."}, "notes": ["A learned potential took the relaxation's first steps, and DFT finished it. No distortion of lower symmetry was looked for, except any that an order of spins or orbitals brings, so the crystal may be unstable against one.", "The values with spin–orbit coupling rest on a further run, with no atom moved. All the others leave it out. In our tests on six compounds, our DFT code and VASP differed by 0.01 eV per atom on average in the coupling's effect on the formation energy.", "The hull is built from a list of measured and predicted phases of these elements, in the same method. Most of those were relaxed by a learned potential and then loosely by DFT, which in a few left the potential's cell as it was.", "In our tests the cohesive energies of 22 transition metals missed by 0.4 eV per atom on average, and a compound carries its elements' errors in proportion.", "The states at the Fermi level are averaged over about 0.1 eV.", "A label such as Au1 counts that element's sites, in the structure's order.", "The formation energy is relative to fcc Ca, fcc Au and grey Sn.", "r²SCAN puts grey tin, the reference for Sn, about 0.1 eV per atom too far below white tin, the metal (against the real difference in Mehl et al., arXiv:2010.07168). So a metal's formation energy can be about 0.1 eV too high for each Sn atom, as our fit to measured intermetallics also finds, with a wide scatter. That changes its energy above the hull only where elemental Sn is a competing phase."], "values": {"formation_energy_eV_per_atom": -0.496, "energy_above_hull_meV_per_atom": 38, "cohesive_energy_eV_per_atom": 3.59, "band_gap_eV": 0.0, "states_at_fermi_level_per_eV_per_atom": 0.33, "unenhanced_sommerfeld_coefficient_mJ_per_K2_per_mol_of_atoms": 0.77, "density_g_per_cm3": 9.2, "volume_Å3_per_atom": 24.25, "magnetic_order": "none", "formation_energy_with_spin_orbit_eV_per_atom": -0.507, "band_gap_with_spin_orbit_eV": 0.0, "states_at_fermi_level_with_spin_orbit_per_eV_per_atom": 0.33, "dimensions_of_bonding": 3, "is_polar": false, "nearest_neighbours_Å": {"Au–Sn": 2.63, "Ca–Sn": 3.45}, "neighbours": {"Ca": "8 Sn (4 at 3.45 and 4 at 3.84 Å) and 8 Au (4 at 3.52 and 4 at 3.56 Å) [1 more Sn at 4.19 Å]", "Au1": "4 Sn at 2.75 Å, 4 Au at 3.24 Å and 4 Ca at 3.52 Å", "Au2": "5 Sn (1 at 2.63 and 4 at 2.81 Å) and 4 Ca at 3.56 Å", "Sn1": "4 Au at 2.81 Å, 4 Sn at 3.24 Å and 4 Ca at 3.84 Å [distorted cuboctahedron]", "Sn2": "5 Au (1 at 2.63 and 4 at 2.75 Å) and 4 Ca at 3.45 Å"}, "lowest_mixture_of_other_formulas": [{"formula": "CaAuSn", "space_group": "Pnma", "share_of_atoms": 0.6, "formation_energy_eV_per_atom": -0.802, "structure_is_from": "the Materials Project"}, {"formula": "AuSn", "space_group": "P6_3/mmc", "share_of_atoms": 0.4, "formation_energy_eV_per_atom": -0.13, "structure_is_from": "the Materials Project"}], "energy_above_that_mixture_meV_per_atom": 38}, "structure": {"origin_choice": 2, "cell": {"a": 4.587, "c": 11.525}, "sites": [["Ca", "2c", 0.25, 0.25, 0.2322], ["Au", "2a", 0.75, 0.25, 0], ["Au", "2c", 0.25, 0.25, 0.6404], ["Sn", "2b", 0.75, 0.25, 0.5], ["Sn", "2c", 0.25, 0.25, 0.8687]], "relaxed_in": "r²SCAN", "before_relaxation": {"source": "a calculated one from the Open Quantum Materials Database", "space_group": "P4/nmm", "origin_choice": 2, "cell": {"a": 4.67, "c": 11.453}, "sites": [["Ca", "2c", 0.25, 0.25, 0.2321], ["Au", "2a", 0.75, 0.25, 0], ["Au", "2c", 0.25, 0.25, 0.6392], ["Sn", "2b", 0.75, 0.25, 0.5], ["Sn", "2c", 0.25, 0.25, 0.87]]}}, "notes_on_the_results": {"notes": ["Another structure of this formula, one built by analogy with a form of CaCu₂Sn₂, in space group C2/m, lies 4 meV per atom below the crystal, which counts as a tie, and has nearly the same volume.", "The relaxed crystal is itself among the listed phases, one built by analogy with a form of SrAu₂Sn₂.", "No lower state came from starting with parallel spins."]}, "run_times": {"relaxation_and_ground_state": ["The learned potential PET-MAD, first guess at the structure, which DFT may not use (10 atoms): 12 s on 4 vCPUs (AMD EPYC).", "Our DFT code, r²SCAN single point, 5 runs (10 atoms): from 12 s (36 k-points, spin-polarised) to 24 s (384 k-points) on 4 vCPUs (Intel Xeon), summing to 92 s.", "Our DFT code, r²SCAN relaxation (10 atoms, 192 k-points, 5 steps): 15 s on 16 vCPUs (Intel Xeon).", "Our DFT code, r²SCAN single point with band energies (10 atoms, 196 k-points, bands at 101 k-points): 7 s on 16 vCPUs (AMD EPYC).", "Our DFT code, r²SCAN single point with density of states (10 atoms, 147 k-points, 1,176-point k-mesh for the density of states): 7 s on 16 vCPUs (AMD EPYC).", "Our DFT code, r²SCAN+SOC single point with density of states (10 atoms, 147 k-points, 1,176-point k-mesh for the density of states): 26 s on 16 vCPUs (AMD EPYC).", "Together these used 22 vCPU-minutes."]}}